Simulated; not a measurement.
{"formula": "K4Ti2(O2)2F8·H2O", "space_group": "C2/c", "property": "electric field gradients and quadrupole couplings", "method": {"name": "r²SCAN", "program": "dft", "known_error": "In our tests on 74 crystals, 83 quadrupole couplings of various elements lay typically 10% from the measured ones, and within 25% four times in five, though small ones can be far off."}, "notes": ["The gradients are for atoms at rest. Vzz is the tensor's principal value of largest size. A coupling is the size of eQVzz/h, for the isotope's tabulated quadrupole moment Q (Stone, IAEA, INDC(NDS)-0833, 2021). A site's number counts its element's sites in the structure's order.", "Our tests had no ²H. Where water or a CH₃, NH₃ or NH₄ group turns, a measured coupling is an average, and can be far smaller.", "The remaining notes are on the crystal's structure and ground state.", "In a wide-gap oxide of Ti, V, Nb, Ta, Mo or W, the gap in r²SCAN is typically 0 to 15% below the measured edge of absorption, by our tests."], "caution": "Some of these results are doubtful; see the notes after them.", "values": {"sites": {"K1": {"Vzz_1e21_V_per_m2": 1.32, "asymmetry": 0.86, "isotope": "39K", "quadrupole_coupling_size_MHz": 1.92, "highest_NQR_line_MHz": 1.07}, "K2": {"Vzz_1e21_V_per_m2": 1.81, "asymmetry": 0.98, "isotope": "39K", "quadrupole_coupling_size_MHz": 2.63, "highest_NQR_line_MHz": 1.51}, "Ti": {"Vzz_1e21_V_per_m2": 1.38, "asymmetry": 0.98, "isotope": "49Ti", "quadrupole_coupling_size_MHz": 8.23, "highest_NQR_line_MHz": 1.58}, "O1": {"Vzz_1e21_V_per_m2": -14.3, "asymmetry": 0.86, "isotope": "17O", "quadrupole_coupling_size_MHz": 8.88, "highest_NQR_line_MHz": 2.4}, "O2": {"Vzz_1e21_V_per_m2": 27.1, "asymmetry": 0.37, "isotope": "17O", "quadrupole_coupling_size_MHz": 16.8, "highest_NQR_line_MHz": 4.91}, "O3": {"Vzz_1e21_V_per_m2": 27.3, "asymmetry": 0.37, "isotope": "17O", "quadrupole_coupling_size_MHz": 16.9, "highest_NQR_line_MHz": 4.95}, "H": {"Vzz_1e21_V_per_m2": 3.83, "asymmetry": 0.1, "isotope": "2H", "quadrupole_coupling_size_MHz": 0.265, "highest_NQR_line_MHz": 0.205}, "F1": {"Vzz_1e21_V_per_m2": 4.15, "asymmetry": 0.58}, "F2": {"Vzz_1e21_V_per_m2": 6.6, "asymmetry": 0.39}, "F3": {"Vzz_1e21_V_per_m2": 5.17, "asymmetry": 0.59}, "F4": {"Vzz_1e21_V_per_m2": 4.48, "asymmetry": 0.26}}}, "structure": {"cell": {"a": 17.396, "b": 6.557, "c": 12.321, "beta": 119.72}, "sites": [["K", "8f", 0.0723, 0.24, 0.1222], ["K", "8f", 0.1717, 0.2554, 0.8235], ["Ti", "8f", 0.1733, 0.3369, 0.5324], ["O", "4e", 0, 0.9783, 0.25], ["O", "8f", 0.0827, 0.3567, 0.5746], ["O", "8f", 0.1064, 0.1474, 0.5673], ["H", "8f", 0.0429, -0.0722, 0.8112], ["F", "8f", 0.0966, 0.3265, 0.3565], ["F", "8f", 0.1636, 0.3693, 0.0232], ["F", "8f", 0.2296, 0.0793, 0.514], ["F", "8f", 0.2339, 0.1384, 0.3016]], "relaxed_in": "r²SCAN", "starting_structure": "a measured one from the Crystallography Open Database"}, "ground_state": {"method": "r²SCAN", "program": "dft", "energy_above_hull_meV_per_atom": 83, "magnetic_order": "none"}, "notes_on_the_results": {"notes": ["Where the asymmetry is near 1, Vzz's sign and axis say little.", "The remaining notes are on the crystal's structure and ground state.", "The crystal's relaxation moved far from the starting structure."]}, "run_times": {"this_property": ["r²SCAN single point with electric field gradients (42 atoms, 72 k-points): 18 s on 16 vCPUs (AMD EPYC)."]}}